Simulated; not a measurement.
{"formula": "Mn2CoRhAs2", "space_group": "Pm", "property": "magnetic ground state among collinear orders", "method": {"name": "r²SCAN", "program": "dft", "known_error": "On metals of V to Ni other than oxides and halides in our tests, it told rightly whether a magnet has a net moment or is an antiferromagnet in 82 of 96, made strong magnets' net moments 14% too large on average, and gave moments to 13 of 22 that have no magnetic order. Its competing phases and elements may have used any of our builds. Put on one zero, their energies agreed within 0.13 meV per atom in nine of ten, but about one magnetic run in fifty ended in another state."}, "notes": ["The moments are spins alone, and a site's is that within a sphere whose radius is about 0.4 of its atom's shortest bond.", "A label such as Mn1 counts that element's sites, in the structure's order.", "Moments that are too large can reverse the polarisation's sign, as they do in iron.", "r²SCAN puts the magnetic metals Cr, Fe and Co too low in energy beside many of their compounds, so one that has been made can seem unstable, most of all where that element is among its competing phases.", "In our tests r²SCAN made most magnetic metals' net moments too large, a few by over half. A weak moment can be several times too large, and even a large one may not be real.", "r²SCAN's large moments on Mn made several metals' volumes over 5% too large in our tests."], "caution": "Some of these results are doubtful; see the notes after them.", "values": {"magnetic_order": "ferrimagnetic", "kind_of_order_is_decided_in_this_method": true, "net_moment_μB_per_formula_unit": 6.68, "magnetisation_T": 0.92, "site_moments_μB": {"Mn1": 3.85, "Mn2": 3.69, "Mn3": 3.91, "Mn4": 3.76, "Mn5": 3.8, "Mn6": 3.78, "Co1": -0.77, "Co2": -0.91, "Co3": -0.87, "Rh1": -0.05, "Rh2": -0.06, "Rh3": -0.03, "As1": -0.06, "As2": -0.05, "As3": -0.08, "As4": -0.07, "As5": -0.07, "As6": -0.08}, "spin_polarisation_at_fermi_level_percent": -17, "list_of_orders": [{"order": "parallel spins on Mn1, Mn2, Mn3, Mn4, Mn5 and Mn6 with Co1, Co2 and Co3 opposed", "energy_meV_per_magnetic_atom": 0}, {"order": "spins opposed in none of the Mn4–Mn6 pairs at 3.26 Å, none of the Mn2–Mn4 pairs at 3.27 Å, all of the Mn2–Mn3 pairs at 3.28 Å, none of the Mn5–Mn6 pairs at 3.29 Å, none of the Mn1–Mn3 pairs at 3.39 Å and none of the Mn1–Mn1 pairs at 3.66 Å", "energy_meV_per_magnetic_atom": 14.2}, {"order": "spins opposed in none of the Mn4–Mn6 pairs at 3.26 Å, none of the Mn2–Mn4 pairs at 3.27 Å, none of the Mn2–Mn3 pairs at 3.28 Å, all of the Mn5–Mn6 pairs at 3.29 Å, none of the Mn1–Mn3 pairs at 3.39 Å and none of the Mn1–Mn1 pairs at 3.66 Å", "energy_meV_per_magnetic_atom": 17.7}, {"order": "spins opposed in all of the Mn4–Mn6 pairs at 3.26 Å, none of the Mn2–Mn4 pairs at 3.27 Å, none of the Mn2–Mn3 pairs at 3.28 Å, none of the Mn5–Mn6 pairs at 3.29 Å, none of the Mn1–Mn3 pairs at 3.39 Å and none of the Mn1–Mn1 pairs at 3.66 Å", "energy_meV_per_magnetic_atom": 21}]}, "structure": {"cell": {"a": 6.297, "b": 3.664, "c": 11.035, "beta": 90.53}, "sites": [["Mn", "1a", 0, 0, 0], ["Mn", "1a", -0.0116, 0, 0.4071], ["Mn", "1a", 0.0979, 0, 0.6981], ["Mn", "1a", 0.4882, 0, 0.4897], ["Mn", "1a", 0.4928, 0, 0.9096], ["Mn", "1a", 0.6024, 0, 0.2019], ["Co", "1b", 0.3249, 0.5, 0.3304], ["Co", "1b", 0.4296, 0.5, 0.6984], ["Co", "1b", 0.9392, 0.5, 0.2057], ["Rh", "1b", 0.3245, 0.5, 0.0741], ["Rh", "1b", 0.8206, 0.5, 0.8315], ["Rh", "1b", 0.8221, 0.5, 0.5713], ["As", "1a", 0.187, 0, 0.2134], ["As", "1a", 0.6671, 0, 0.6998], ["As", "1b", 0.2031, 0.5, 0.8631], ["As", "1b", 0.2037, 0.5, 0.5298], ["As", "1b", 0.6925, 0.5, 0.3615], ["As", "1b", 0.7074, 0.5, 0.042]], "relaxed_in": "r²SCAN", "starting_structure": "a calculated one from the Materials Project"}, "ground_state": {"method": "r²SCAN", "program": "dft", "energy_above_hull_meV_per_atom": 23}, "notes_on_the_results": {"notes": ["By their coarse meshes of k-points, the list's energies can be several meV off.", "The polarisation is averaged over about 0.1 eV, and is negative since it favours the minority spin.", "Spins are opposed in all of the Co1–Mn4 pairs at 2.73 Å and in all of the Co2–Mn3 pairs at 2.78 Å.", "This is the lowest state found from 49 collinear starts. The list's distances and energies, per Mn or Co atom, are from rougher runs with fewer k-points, on the structure relaxed from parallel spins. With the two compared states relaxed and with the full k-points, the best other state whose large spins aren't parallel lies 8.3 meV per Mn or Co atom higher. The list leaves out further states, from +20 up."]}}